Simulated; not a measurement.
{"formula": "Y6Ni2Te", "space_group": "Immm", "property": "electric field gradients and quadrupole couplings", "method": {"name": "r²SCAN", "program": "our DFT code", "known_error": "In our tests on 74 crystals, 83 quadrupole couplings of various elements lay typically 10% from the measured ones, and within 25% four times in five, though small ones can be far off."}, "notes": ["The gradients are for atoms at rest. Vzz is the tensor's principal value of largest size. A coupling is the size of eQVzz/h, for the isotope's tabulated quadrupole moment Q (Stone, IAEA, INDC(NDS)-0833, 2021). A site's number counts its element's sites in the structure's order.", "Spin–orbit coupling is left out, which can move the gradients at and beside Te. In our tests it moved some heavy elements' by next to nothing, and Bi's in Bi₂Se₃ by over half."], "caution": "Some of these results are doubtful; see the notes after them.", "structure": {"cell": {"a": 9.303, "b": 9.902, "c": 10.25}, "sites": [["Y", "8l", 0, 0.291, 0.217], ["Y", "8m", 0.1886, 0, 0.1732], ["Y", "8n", 0.3018, 0.3218, 0], ["Ni", "4g", 0, 0.1359, 0], ["Ni", "4i", 0, 0, 0.3746], ["Te", "2b", 0, 0.5, 0.5], ["Te", "2d", 0.5, 0, 0.5]], "relaxed_in": "r²SCAN", "starting_structure": "a calculated one from the Alexandria database"}, "values": {"sites": {"Y1": {"Vzz_1e21_V_per_m2": -4.18, "asymmetry": 0.82}, "Y2": {"Vzz_1e21_V_per_m2": 3.29, "asymmetry": 0.92}, "Y3": {"Vzz_1e21_V_per_m2": 12.2, "asymmetry": 0.81}, "Ni1": {"Vzz_1e21_V_per_m2": 6.18, "asymmetry": 0.33, "Vzz_axis": "along c", "isotope": "61Ni", "quadrupole_coupling_size_MHz": 24.2, "highest_NQR_line_MHz": 12.3}, "Ni2": {"Vzz_1e21_V_per_m2": 6.41, "asymmetry": 0.61, "Vzz_axis": "along a", "isotope": "61Ni", "quadrupole_coupling_size_MHz": 25.1, "highest_NQR_line_MHz": 13.3}, "Te1": {"Vzz_1e21_V_per_m2": -8.63, "asymmetry": 0.71}, "Te2": {"Vzz_1e21_V_per_m2": 16.1, "asymmetry": 0.18}}}, "ground_state": {"method": "r²SCAN", "program": "our DFT code", "energy_above_hull_meV_per_atom": 99, "magnetic_order": "none"}, "notes_on_the_results": {"notes": ["By Löwdin's projections, Ni1's d orbitals hold 8.87 electrons, and dxy + dx²−y² − (dxz + dyz)/2 − dz² is +0.05, with z along the axis of Vzz; Ni2's d orbitals hold 8.85 electrons, and dxy + dx²−y² − (dxz + dyz)/2 − dz² is +0.03, with z along the axis of Vzz. These counts move charge from anions to cations, so they compare only between sites with like neighbours, and to about 0.03 electron. A positive imbalance makes Vzz more positive, but uneven p orbitals, which aren't counted, often outweigh it.", "The gradient at Ni1 and Ni2 is less sure than the known error says. In our repeats of gradients over 0.3 × 10²¹ V/m² that passed our other checks, our DFT code's and VASP's sizes differed by over a quarter at 17 of 48 sites of Ni and 12 of 44 of Ir, against 4% of all others.", "At Y1, Y2, Y3, Te1 and Te2, a coarser mesh of k-points may change the gradient by up to a quarter, or by 0.04 × 10²¹ V/m² where it is small.", "Where the asymmetry is near 1, Vzz's sign and axis say little."]}, "run_times": {"this_property": ["Our DFT code, r²SCAN single point with electric field gradients, 2 runs (18 atoms): 18 s (192 k-points) and 51 s (500 k-points) on 16 vCPUs (Intel Xeon).", "Our DFT code, r²SCAN single point (18 atoms, 192 k-points): 38 s on 16 vCPUs (Intel Xeon).", "Together these used 29 vCPU-minutes."]}}